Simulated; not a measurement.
{"material": "amorphous SiO₂/largely crystalline HfO₂ with an oxide layer of 50% Nb and 50% Tl", "family": "dipole layers between amorphous silica and largely crystalline hafnia", "design": {"dopant": "Nb", "codopant": "Tl", "share": 50}, "added_cations_1e14_per_cm2": {"Nb": 3.63, "Tl": 3.63}, "method": "Learned potentials made this structure. NEP89 quenched the two films, and PET-MAD relaxed them, and then, with every mass set to 25 u, melted the middle of the stack at 5000 K, held it at 3200 K for 4.5 ps, cooled it to 1400 K in 9 ps and then to 100 K, and relaxed it. r²SCAN in our DFT code at 500 eV (PAW, Γ point, dipole correction) then relaxed it for up to 12 steps, towards 0.12 eV/Å. Atoms tagged 0 stayed where the potentials put them, and those tagged 2 moved as one body. The undoped stacks' and crystalline oxides' values were calculated beforehand in our DFT code, with the same PAW files. A threshold shift is the vacuum step of a blank, which is the same stack with a layer of HfO₂, less this stack's.", "check_against_measurements": {"summary": "This method missed its check against measured shifts twice. At first, against the stack with no layer, only three of La, Al, Y, Mg and Sc had the right sign, where four were asked. The blank was brought in after that, and Ti, Ta, Sr and three lanthanides were tried, the last with Y standing in for them in the melt. Differences between layers were then 0.32 V off (root mean square), where 0.25 was allowed and predicting no change gives 0.44. Against the blank, ten of the 11 shifts were too negative, and two of the three measured as positive weren't reproduced. The most negative shift was about twice the largest reported for it, and for the four new elements with negative measured shifts, differences were no better than predicting none. So the check supports a large change's direction, and not its size. Most measured doses are unknown, and two values are inferred from abstracts. The other elements, and the gap, thickness and energy, are unchecked.", "properties": {"threshold shift": {"bar": "missed, with differences between layers 0.32 V off, where 0.25 was allowed and predicting no change gives 0.44, and two of three measured positive shifts not reproduced", "least_change_taken_as_resolved": "0.75 V"}}}, "limits": "There is no silicon channel, gate metal or fixed charge, and the layer was put at the interface by hand. The potentials have no explicit long-range electrostatics. PET-MAD's energies favour large dipoles more than r²SCAN's do, so it probably exaggerates differences between layers. The slab's free faces can set its gap. The melt's height is fixed by an assumed volume for each oxide, which the added thickness mostly repeats.", "zero_of_the_shifts": "The blank only adds HfO₂ to HfO₂, which should shift nothing, yet its vacuum step lies 0.26 ± 0.05 V from that of the stack with no layer, for an unknown cause. So the zero of these shifts is unsure by about that much, and those from the blank were mostly more negative than the measured ones.", "cells": 125, "threshold_shift_V": {"mean": -0.577, "standard_error": 0.077}, "added_thickness_angstrom": {"mean": 3.098, "standard_error": 0.029}, "slab_gap_r2SCAN_plus_HSE06_opening_eV": {"mean": 3.909, "standard_error": 0.051}, "energy_per_cation_from_crystalline_oxide_eV": {"mean": -0.525, "standard_error": 0.037}, "single_cells_shifts_V": [0.22, -2.36, -1.09, -0.38, -1.84, -0.03, -0.66, -2.32, -0.7, -2.52, -1.44, -0.69, -0.06, -0.44, 0.22, -0.59, -0.89, -0.92, 0.11, 0.33, -1.6, -0.35, -0.24, -0.82, -0.06, 0.51, -0.67, -0.16, -0.96, -0.69, 0.17, -1.83, -2.55, 0.72, 0.57, -0.64, 0.15, 0.95, -0.26, -0.13, -0.58, 0.81, -0.09, -1.03, -1.1, 1.52, -0.04, 0.92, -0.32, -0.19, -0.78, 0.42, -0.19, -0.29, 0.51, 0.76, -0.88, -1.22, -0.59, -1.26, -0.72, -0.62, -1.09, -0.56, -0.77, -0.7, -0.8, -2.82, -0.31, -0.39, -1.06, 0.06, 0.39, 0.08, -0.25, 0.02, -1.3, -0.52, -1.18, -0.81, -0.64, -1.07, -1.1, -1.14, -0.75, -0.56, 0.57, 0.51, -3.58, -0.1, 0.16, -1.52, -0.18, -0.56, -0.51, -0.7, 0.48, -1.45, 0.09, -2.18, -0.25, -2.94, -0.7, -1.45, -0.66, -0.18, -0.26, -2.13, -1.19, -0.84, 0.15, -0.28, -0.23, 0.44, -0.85, -0.85, -1.75, -1.76, -0.89, 0.78, -0.83, -0.84, -0.13, 0.11, 0.48], "report": "Means over 125 cells, each ± its standard error. Learned potentials melted, quenched and relaxed them, and r²SCAN relaxed their middles further.\nLeft out: 2 because an atom of the melt reached an outer face; 1 because the gap was under 0.2 eV.\nThreshold shift from the blank: −0.58 ± 0.08 V. Single cells scatter by 0.86 V, with quartiles of −0.96, −0.58 and −0.04 V.\nThat is a dipole of −0.21 ± 0.03 D for each added cation, counted positive where the hafnia's side is positive.\nFrom the stack with no layer, the shift would be −0.31 ± 0.08 V. The check against measurements didn't settle which zero is better.\nFormal ionic charges on the same atoms, with no electronic screening, would give −1.06 ± 0.35 V from the blank.\nIn 4 of the cells, HSE06 at fixed atoms moves the shift by −0.05 ± 0.02 V. That isn't included.\nNo measured shift was compared for Nb.\nNo measured shift was compared for Tl.\nNb: effective coordination number 4.5, with Nb–O bonds of 1.91 Å. Of its oxygens, 21% also bind Si and 60% Hf. Its depths have a standard deviation of 1.6 Å.\nTl: effective coordination number 4.0, with Tl–O bonds of 2.70 Å. Of its oxygens, 40% also bind Si and 50% Hf. Its depths have a standard deviation of 1.9 Å.\nAgainst the stack with no layer, Si–O–Si bridges change by +1.0 ± 0.2 a cell, and oxygens on just one Si by −1.8 ± 0.3. Against the blank, whose HfO₂ itself opens about two bridges, they change by +3.1 ± 0.2 and −5.9 ± 0.3.\nThickness added to the stack with no layer: +3.10 ± 0.03 Å. The melt was held 2.88 Å taller, by an assumed 39.7 Å³ for each added cation with its oxygen, so this thickness mostly repeats an input.\nGap of the whole slab: 3.91 ± 0.05 eV, against 5.09 in the blank. It is r²SCAN's mean of 3.06 eV, plus the 0.85 eV that HSE06 adds in 4 of the cells.\nIn r²SCAN the highest filled state lies 73% on O, 23% on Tl, with 17% in the two unmelted outer layers. In r²SCAN the lowest empty state lies 58% on Nb, 33% on O, with 2% in the two unmelted outer layers. A state's shares are as our DFT code divides it among the atoms, and another division would give other shares.\nEnergy to take in a cation from Nb₂O₅ (space group 15, relaxed in r²SCAN in VASP) and Tl₂O (space group 166, at its PBEsol structure): −0.53 ± 0.04 eV. It includes what the fast quench leaves in the glass.\nr²SCAN's root mean square force on the melted atoms was 0.19 eV/Å before it relaxed them. The largest force left in a cell has a median of 0.10 eV/Å, and is at most 2.76.", "run_times": ["melt and quench of 2 cells with the learned potential PET-MAD, 64 runs (164 atoms): 2,164 to 11,485 s each on 4 vCPUs (AMD EPYC, Intel Xeon).", "r²SCAN relaxation in our DFT code, 126 runs (164 atoms): 118 to 1,470 s each on 16 vCPUs (AMD EPYC, Intel Xeon).", "HSE06 single point in our DFT code, 4 runs (164 atoms): 446 to 1,003 s each on 16 vCPUs (AMD EPYC, Intel Xeon)."]}